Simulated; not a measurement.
{"formula": "Ni12Sn3As", "space_group": "P4/mmm", "property": "Mössbauer parameters", "of": {"nucleus": "119Sn"}, "method": {"name": "r²SCAN", "program": "dft", "known_error": "In our tests its isomer shifts missed 27 measured ones by 0.12 mm/s on average, and its splittings were typically a quarter off, and too large for tin(II)."}, "notes": ["The parameters are for atoms at rest. Velocities are for the γ ray of 23.87 keV. The splitting has the sign of eQVzz, for the excited level's tabulated quadrupole moment Q of −132 mb (Stone, IAEA, INDC(NDS)-0833, 2021). A site's number counts its element's sites in the structure's order.", "The isomer shift is against CaSnO₃ or SnO₂, from the density at the nucleus by a straight line that is fitted to the measured shifts of 27 sites. How well it ranks similar crystals hasn't been tested.", "Spin–orbit coupling is left out, which can move the gradients at and beside Sn. In our tests it moved some heavy elements' by next to nothing, and Bi's in Bi₂Se₃ by over half."], "structure": {"cell": {"a": 3.658, "c": 14.577}, "sites": [["Ni", "1a", 0, 0, 0], ["Ni", "1b", 0, 0, 0.5], ["Ni", "2g", 0, 0, 0.2567], ["Ni", "4i", 0, 0.5, 0.1276], ["Ni", "4i", 0, 0.5, 0.3846], ["Sn", "1c", 0.5, 0.5, 0], ["Sn", "2h", 0.5, 0.5, 0.254], ["As", "1d", 0.5, 0.5, 0.5]], "relaxed_in": "r²SCAN", "starting_structure": "a calculated one from the Alexandria database"}, "values": {"sites": {"Sn1": {"isomer_shift_mm_per_s": 1.4, "quadrupole_splitting_mm_per_s": 0.0, "Vzz_1e21_V_per_m2": -0.05, "asymmetry": 0, "Vzz_axis": "along c"}, "Sn2": {"isomer_shift_mm_per_s": 1.41, "quadrupole_splitting_mm_per_s": -0.05, "Vzz_1e21_V_per_m2": 0.57, "asymmetry": 0, "Vzz_axis": "along c"}}, "mean_isomer_shift_mm_per_s": 1.4}, "ground_state": {"method": "r²SCAN", "program": "dft", "energy_above_hull_meV_per_atom": 22, "magnetic_order": "none"}, "notes_on_the_results": {"notes": ["By Löwdin's projections, Sn1's valence shell holds 1.47 s and 3.03 p electrons, of which the p orbital along the axis of Vzz holds 1.02 electrons, and the two across it 1.01 each on average; Sn2's valence shell holds 1.47 s and 3.03 p electrons, of which the p orbital along the axis of Vzz holds 1.01 electrons, and the two across it 1.01 each on average. These counts move charge from anions to cations, so they compare only between sites with like neighbours, and to about 0.03 electron. In our tests an imbalance of under 0.2 electron followed the gradient poorly. In a few test crystals an s electron was worth about +3.6 mm/s of shift, and a p electron −0.4."]}, "run_times": {"this_property": ["r²SCAN single point with electric field gradients (16 atoms, 972 k-points): 65 s on 16 vCPUs (Intel Xeon).", "r²SCAN single point with electric field gradients (16 atoms, 484 k-points): 1.9 min on 4 vCPUs (Intel Xeon).", "r²SCAN single point (16 atoms, 1,176 k-points): 54 s on 16 vCPUs (Intel Xeon).", "Together these used 39 vCPU-minutes."]}}